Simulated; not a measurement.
{"fragment": "CCHCHO", "formula": "C3H2O", "face": "Ir(111)", "about": "Part of a network of reactions for the thermal atomic layer deposition of Ir on itself. The slab was cut from the crystal at rev-vdW-DF2's lattice (a = 3.859 Å), and is 11.1 Å thick, with its lowest 67% of atoms held. In rev-vdW-DF2's tests of this slab with Cl, CO and an adatom, a finer k-mesh than the energies' moved an energy of adsorption by up to 0.02 eV (1.0%), a wider cell (where the site was the same) by 0.05 eV (2.3%), and more held layers by 0.06 eV (2.9%), where the percentages are of those energies' mean size.", "method": "Plane-wave PAW DFT. rev-vdW-DF2 made the structures and vibrations, from starts that learned potentials proposed, and r²SCAN+rVV10, optB88-vdW and RPBE are single points on those structures. optB88-vdW is close kin to rev-vdW-DF2, so their agreement shows little, and RPBE has no dispersion, so it binds large fragments too weakly. A star marks what is adsorbed. Each fragment is alone in its cell on a clean face, where a film that grows is crowded and rough. Energies are electronic, with no zero-point energy unless they say so. The slab is Ir96, with its lowest 64 atoms held, in a cell of 1.03 nm² by 27.5 Å, with a dipole correction. Its k-mesh is 2×2 shifted for structures and 3×3 shifted for energies, which are extrapolated from a Gaussian smearing of 0.2 eV. Each energy had a search for lower electronic states. rev-vdW-DF2's also tested for a magnet, and the other methods have spin only where it found one. Free molecules and solids were relaxed in rev-vdW-DF2 too, in cells and meshes of their own, and each method has one cutoff for them and the slab. Atoms count as bonded within 1.22 times the sum of their covalent radii plus 0.1 Å, and hollows of different stacking aren't told apart. Wavenumbers are with the slab held still, so by the reduced mass the stretch of a bond to one of its atoms is too low, by up to about half where that atom is much the lighter.", "search": "The learned potential PET-MAD relaxed 112 starts, which were made by docking it at random sites. It then tried 64 changes to the lowest. Another learned potential relaxed 144 more starts. DFT relaxed 4 of the proposed structures.", "known_errors": ["Against 9 binding energies of H, O and small molecules on Ru, Rh and Ir, derived from measurements, the mean absolute error was 0.33 eV (29% of the mean size) in rev-vdW-DF2, 0.49 (43%) in r²SCAN+rVV10, 0.33 (29%) in optB88-vdW and 0.29 (25%) in RPBE. In rev-vdW-DF2, all of them were too strong. RPBE's error is mostly that of NH₃ and two alkanes, which it binds too weakly or not at all. In rev-vdW-DF2, 7 differences between them of over 0.2 eV (0.61 on average) were 25% off, and 100% had the right sign. So rev-vdW-DF2 missed our pass mark (0.2 eV and 25%, with differences under 50% off and 85% right in sign). Trends between faces are barely tested. No measured case had a halogen, a precursor or a large ligand, or was on Mo or a compound.", "A random 75 early fragments were searched again, about three times as hard and from another seed. In rev-vdW-DF2 that found a state over 0.1 eV lower (3% of a mean formation energy) in 6 of them, by at most 0.8 eV. The larger ones among them had had about 50 to 65 starts on PET-MAD, where later ones have 112."], "first_starts_that_became_something_else_on_PET-MAD": {"cyclo[CCHCHO]*": 1, "CCHCO* + H*": 1}, "formation_energy_eV": {"reaction": "3 CH4(g) + H2O(g) → CCHCHO* + 6 H2(g)", "rev-vdW-DF2": 3.08, "r²SCAN+rVV10": 3.31, "optB88-vdW": 3.12, "RPBE": 4.43, "range": "1.35 eV, 39% of their mean size (0.23 eV without RPBE)", "signs": "agree"}, "in_rev-vdW-DF2": {"bonded": "C to 3 Ir; C to 1 Ir; O to 1 Ir", "bonds_to_the_slab_Å": {"C1–Ir(s)": [1.97, 2.01, 2.07], "C2–Ir(s)": [2.28], "O6–Ir(s)": [2.1]}, "own_bonds_Å": {"C1–C2": 1.44, "C2–H3": 1.09, "C2–C4": 1.44, "C4–H5": 1.1, "C4–O6": 1.26}, "bader_charge_e": -0.54, "bader_charges_e": {"C1": -0.38, "C2": -0.08, "H3": 0.07, "C4": 0.82, "H5": 0.07, "O6": -1.04}, "work_function_eV": {"clean": 5.75, "with_it": 4.98}, "d_band_centre_of_the_bonded_atoms_when_clean_eV": -2.13, "largest_move_of_a_slab_atom_Å": 0.12, "wavenumbers_cm-1": "129 192 232 292 328 399 506 532 752 843 917 986 1163 1311 1345 1473 2958 3059", "poses_and_their_eV_above_it_on_the_structures_mesh": [["C to 3 Ir; C to 1 Ir; O to 1 Ir", 0.0], ["C to 3 Ir; C to 1 Ir; O to 1 Ir", 0.09], ["C to 3 Ir; O to 1 Ir", 0.34]], "structure_Å": "C1 0.00 0.00 1.23; C2 0.07 1.03 2.23; H3 -0.80 1.19 2.87; C4 1.32 1.53 2.76; H5 1.31 1.90 3.80; O6 2.43 1.63 2.17; Ir(s) -1.48 -0.76 0.10; Ir(s) 1.36 -0.80 0.05; Ir(s) -0.12 1.71 0.07; Ir(s) 2.67 1.62 0.09"}, "run_times": ["a search for a fragment's poses with the learned potential PET-MAD (102 atoms): 462 s on 16 vCPUs (AMD EPYC).", "relaxations with a learned potential, and not DFT (102 atoms): 8 s on one shared H100.", "rev-vdW-DF2 relaxation of a slab, 5 runs (96 to 102 atoms): 58 to 272 s each on 16 vCPUs (AMD EPYC).", "rev-vdW-DF2 single point on a slab, with a search for lower electronic states, 3 runs (96 to 102 atoms): 30 to 595 s each on 16 vCPUs (AMD EPYC).", "r²SCAN+rVV10 single point on a slab, with a search for lower electronic states, 2 runs (96 to 102 atoms): 206 to 308 s each on 16 vCPUs (AMD EPYC).", "optB88-vdW single point on a slab, with a search for lower electronic states, 2 runs (96 to 102 atoms): 52 to 92 s each on 16 vCPUs (AMD EPYC).", "RPBE single point on a slab, with a search for lower electronic states, 2 runs (96 to 102 atoms): 39 to 71 s each on 16 vCPUs (AMD EPYC).", "rev-vdW-DF2 force constants of an adsorbate by finite differences in the DFT code (102 atoms): 1,172 s on 16 vCPUs (AMD EPYC)."]}